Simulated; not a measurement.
{"formula": "Rb2La2USe6", "space_group": "C2/m", "property": "refractive index and optical absorption", "method": {"name": "r²SCAN+rVV10 by independent particles, moved to HSE06's gap, without excitons, local fields, phonons or spin–orbit coupling", "program": "dft", "known_error": "We have no test on magnets, and in our tests on 54 other crystals with direct gaps over 1.2 eV, it missed the refractive index measured below the gap by 3% on average."}, "notes": ["Spin–orbit coupling, which is left out, splits a partly filled f shell, and may change the gap and this spectrum markedly.", "The onsets share the error of HSE06's gap. We have no test on such magnets, and in our tests on four magnetic dioxides of actinides HSE06 missed the measured gap by 0.3 eV on average.", "The remaining notes are on the crystal's structure and ground state.", "A partly filled 5f shell has several states in r²SCAN, and a calculation can end in one that is up to 0.1 eV per atom above the lowest, with another gap and another ranking of the magnetic orders.", "The ground state's moments on uranium are the spins alone, without the orbital moments that spin–orbit coupling brings. The real moments on uranium, and their order, may be quite different, or they may vanish.", "r²SCAN puts the filled 5f levels of uranium too high and the empty ones too low, so the real gap may be much wider than r²SCAN's.", "With spin–orbit coupling a gap in r²SCAN+rVV10 is usually too narrow, so it needn't be nearer the real one than the gap without.", "r²SCAN+rVV10 can choose the wrong magnetic order, or give one to a crystal that really has none."], "caution": "Some of these results are doubtful; see the notes after them.", "values": {"refractive_index_at_long_wavelengths": 2.1, "electronic_permittivity": 4.42, "refractive_index_at_589_nm": 2.19, "refractive_index_at_589_nm_by_polarisation": {"perpendicular to the ab plane": 2.06, "at 21° from a": 2.25, "at 21° from b": 2.25}, "birefringence_at_long_wavelengths": 0.159, "birefringence_at_589_nm": 0.195, "abbe_number": null, "onset_of_direct_absorption_at_1_per_μm_eV": 3.52, "onset_above_band_gap_eV": 0.87, "onset_of_direct_absorption_at_10_per_μm_eV": 3.9, "direct_absorption_at_589_nm_per_μm": 0, "efficiency_of_an_ideal_solar_cell_0.5_μm_thick_by_direct_absorption_percent": 2.9}, "structure": {"cell": {"a": 7.553, "b": 13, "c": 8.362, "beta": 107.84}, "sites": [["Rb", "4g", 0, 0.1706, 0], ["La", "4h", 0, 0.3338, 0.5], ["U", "2c", 0, 0, 0.5], ["Se", "4i", 0.2477, 0, 0.3031], ["Se", "8j", 0.2256, 0.1599, 0.6974]], "relaxed_in": "r²SCAN+rVV10", "starting_structure": "a calculated one from the Alexandria database"}, "ground_state": {"method": "r²SCAN+rVV10", "program": "dft", "energy_above_hull_meV_per_atom": 35, "magnetic_order": "antiferromagnetic"}, "notes_on_the_results": {"notes": ["Every transition is moved up by 1.72 eV, which makes the least direct gap 2.69 eV, as in HSE06. The band gap in HSE06 is 2.65 eV, and without phonons nothing is absorbed between the two.", "The transition across r²SCAN+rVV10's least direct gap is forbidden or nearly so: its Kane energy 2|p|²/m is under 0.01 eV. The first transition at that point whose mean Kane energy is 1 eV or more lies 2.23 eV higher.", "Direct absorption that is under 1 per μm, but can still matter in a thick piece, begins at the least direct gap of 2.69 eV.", "Some polarisation reaches 1 per μm at 2.71 eV, but from 3.19 to 3.43 eV none does, and only at 3.57 eV do they all. The first polarisation lies at 25° from a and the last at 14° from c, 82° apart. In between, the strongest absorption falls back to 0.00 per μm, at 3.35 eV.", "Up to 10 eV, the mean ε₂, smoothed by 0.1 eV, has peaks of 1.5 at 4.0 eV, 5.8 at 6.1 eV and 6.7 at 8.0 eV.", "The mean index rises by 0.0738 from 656 to 486 nm, for an Abbe number of 16.1, which doesn't count, since the crystal absorbs at or near those wavelengths.", "Sunlight (AM1.5G) offers 4.5 mA/cm² above the band gap of 2.65 eV, of which a film 500 nm thick on a mirror, with no reflection at its front, absorbs 1.4. With only the radiative loss of a perfect absorber with that gap, a film's efficiency would be 2.9%. That is as uncertain as the absorption near the edge.", "The shift exceeds the gap that it corrects, so the strength of the absorption near the edge is uncertain. Where that absorption is strong, the index is uncertain too, even at long wavelengths. In a magnet one shift for all transitions is crude, and those within an ion's own shell, which colour many such crystals, are missing. Its magnetic order, with its orbitals, has less symmetry than the given structure, and so adds to any difference between polarisations. Domains, or warmth, would average that part out. With uranium, spin–orbit coupling could lower the edge by anything from almost nothing to about 1.2 eV, and no value from this spectrum is corrected for that. If p, d or f levels of uranium form a band edge, spin–orbit coupling mixes them, which can brighten a weak or forbidden transition, though not one that parity forbids, and can shrink the spread between polarisations. r²SCAN+rVV10 misplaces the f levels of La and uranium, so the transitions from or to them are unreliable.", "A weaker band lies below the main absorption, and the onset at 1 per μm may be either's.", "The remaining notes are on the crystal's structure and ground state.", "In its magnetic order, a distortion strains the crystal by up to 0.2%, which is averaged out in the structure that is given.", "The ground state's band edges weren't searched for again with spin–orbit coupling, so its gap with that may be too wide."]}, "run_times": {"this_property": ["HSE06 single point with band energies, 2 runs (22 atoms, 12 k-points, bands at 7 k-points, spin-polarised): 68 min to 2.1 h each on 32 vCPUs.", "PBEsol+U single point, with its SCF unconverged (22 atoms, 4 k-points, spin-polarised): 5.7 min on 4 vCPUs (AMD EPYC).", "PBEsol+U single point, 2 runs (22 atoms, 4 k-points, spin-polarised): 23 s to 6.4 min each on 4 vCPUs (AMD EPYC).", "PBEsol+U search for the lowest filling of the orbitals (22 atoms, 4 k-points, spin-polarised, light settings): 5.8 min on 4 vCPUs (AMD EPYC).", "r²SCAN+rVV10 single point with independent-particle optics, 2 runs (22 atoms, 60 k-points, spin-polarised): 3.8 min (1 k-point for the optics, 109 empty bands) and 2.2 h (205 empty bands, k·p interpolation between the k-points) on 16 vCPUs.", "Together these used 141 vCPU-hours."]}}